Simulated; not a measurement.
{"material": "amorphous Zr₃₂Si₁₇Te₅₁ oxide", "nominal_atomic_percent": {"O": 66.67, "Si": 5.67, "Te": 17.0, "Zr": 10.67}, "how_its_cells_were_made": "The learned potential PET-MAD-S 1.6 cooled 6 melts of about 100 atoms (starting temperature 3300 to 4000 K) at 73 to 89 K/ps, with its pressure corrected to DFT's, to 45% of their starting temperature, and then to 300 K in a few ps. VASP, in r²SCAN+rVV10 without spin, then relaxed each glass's atoms and volume at 0 K. Springs kept the hot anions from pairing. So fast a quench leaves more disorder than a real glass has, and the composition may really crystallise or unmix.", "cell": "Number 1 of 6. One cell's values scatter about the glass's.", "atoms_in_the_cell": {"O": 68, "Si": 6, "Te": 17, "Zr": 11}, "structure": {"method": "A learned potential's quench, last relaxed in r²SCAN+rVV10 by our DFT code.", "cubic_cell_side_angstrom": 11.778, "positions_angstrom": {"O": [[1.2, 0.47, 10.2], [5.77, 7.67, 6.12], [3.7, 5.74, 0.52], [0.21, 6.83, 10.25], [11.43, 5.43, 0.53], [11.24, 11.4, 5.41], [9.79, 9.39, 0.9], [0.47, 3.59, 2.66], [1.85, 1.47, 1.19], [5.1, 5.85, 4.3], [8.31, 2.52, 11.3], [4.11, 1.09, 2.68], [9.92, 6.06, 5.54], [3.76, 3.37, 1.5], [5.15, 10.91, 10.16], [6.25, 4.2, 0.39], [11.15, 8.42, 6.68], [10.5, 0.65, 9.43], [2.83, 0.07, 6.5], [5.67, 10.06, 5.02], [5.42, 8.71, 11.55], [6.73, 7.8, 3.32], [4.65, 5.6, 7.08], [0.87, 8.11, 0.61], [2.95, 10.22, 11.45], [10.32, 5.96, 7.96], [0.76, 5.04, 5.0], [10.31, 1.6, 3.7], [2.97, 10.42, 8.78], [8.88, 8.43, 5.01], [0.63, 11.23, 7.88], [10.47, 2.79, 1.26], [1.73, 6.76, 7.6], [5.48, 0.85, 4.84], [1.66, 5.97, 2.31], [0.31, 4.2, 8.18], [6.72, 3.23, 5.23], [6.4, 9.69, 7.67], [11.48, 10.03, 10.05], [4.37, 7.98, 8.37], [2.03, 9.36, 6.53], [5.85, 3.27, 8.39], [6.84, 7.22, 8.52], [9.55, 7.46, 10.35], [9.35, 10.55, 3.41], [4.0, 8.2, 2.7], [2.77, 7.3, 10.37], [7.57, 5.27, 6.79], [7.92, 11.08, 5.7], [7.65, 10.68, 11.44], [8.75, 4.84, 0.79], [7.24, 10.17, 2.19], [11.56, 2.45, 6.16], [4.17, 1.23, 0.03], [11.52, 3.18, 10.56], [3.02, 3.95, 8.11], [3.21, 7.15, 5.38], [4.91, 5.47, 9.85], [3.02, 10.59, 3.83], [1.27, 8.56, 3.65], [2.01, 4.78, 10.3], [0.21, 10.98, 2.73], [9.4, 3.57, 5.65], [3.88, 2.84, 4.67], [7.8, 4.79, 10.07], [3.77, 1.54, 9.0], [10.89, 0.47, 0.61], [1.43, 1.37, 3.9]], "Si": [[3.42, 1.76, 1.37], [2.11, 10.73, 7.42], [5.86, 8.17, 7.68], [7.77, 4.04, 11.52], [4.65, 6.55, 5.75], [0.03, 11.47, 9.38]], "Te": [[4.41, 4.2, 11.51], [9.49, 7.59, 6.66], [2.39, 9.45, 2.51], [8.8, 10.91, 1.34], [5.31, 6.87, 2.61], [4.3, 2.62, 7.6], [11.09, 10.04, 4.08], [7.98, 4.69, 5.1], [10.42, 4.57, 1.83], [6.2, 11.19, 6.42], [1.41, 7.67, 5.98], [10.39, 5.84, 9.88], [1.27, 3.21, 9.43], [5.8, 10.54, 0.13], [5.5, 2.43, 3.84], [10.21, 1.3, 5.53], [1.87, 4.56, 3.49]], "Zr": [[3.22, 6.03, 8.74], [3.06, 0.68, 4.56], [1.6, 6.32, 0.16], [3.16, 0.16, 10.41], [11.17, 4.5, 6.39], [6.54, 5.24, 8.6], [3.83, 8.97, 10.19], [0.12, 1.36, 2.27], [11.06, 8.6, 11.26], [10.2, 1.77, 11.1], [7.49, 9.56, 4.16]]}}, "density": {"method": "The volume that VASP's r²SCAN+rVV10 gave after the learned potential's quench.", "known_error": "It was 4% from the measured density (root mean square) in 45 oxide glasses and dense films.", "g_per_cm3": 4.5}, "thermal_conductivity": {"method": "Calculated by the harmonic theory of Allen and Feldman, in r²SCAN+rVV10 without spin, by our plane-wave PAW DFT code. That relaxed the cell's atoms again at its volume, to 0.003 eV/Å, and found its force constants by perturbation theory, at 500 eV and Γ. They were interpolated to 4×4×4 wavevectors, with the long-ranged forces of the Born charges. A mode's diffusivity sums its couplings to the others by the heat flux, and we gave that sum's delta function a Gaussian's standard deviation of 1 meV, which is four spacings of the lower half of the modes. The modes have Bose–Einstein statistics, and the structure is frozen at every temperature. Anharmonicity, the long free paths of sound waves, any electrons' heat and a film's interfaces are left out.", "known_error": "It usually reads low, and it failed its check on films. For about 55 bulk oxide glasses at room temperature, it gave a median 0.8 of the measured value, and 0.65 to 1.1 for eight in ten. About a quarter of those were measured as diffusivities, which we multiplied by our own heat capacities. For 19 oxide and nitride films the median was 0.8 too, but that range was 0.5 to 1.6, and it predicted the changes between one laboratory's films no better than assuming none. In–Zn and In–Ga–Zn oxides read 0.45 to 0.75, and no oxide of Hf or Zr could be checked. Other temperatures are nearly unchecked, and the cold values can be much lower still, as Si₃N₄'s was at 100 K.", "at_300_k_w_per_m_k": 0.535, "along_x_y_and_z_at_300_k_w_per_m_k": [0.561, 0.532, 0.513], "by_temperature_w_per_m_k": {"100 K": 0.315, "150 K": 0.402, "200 K": 0.462, "250 K": 0.504, "300 K": 0.535, "400 K": 0.576, "500 K": 0.6, "600 K": 0.614}}, "dielectric_response": {"method": "Perturbation theory in r²SCAN+rVV10 by our DFT code, on a shifted 2×2×2 mesh, with the ions' part from the harmonic modes at Γ. One soft mode can dominate that part in a cell.", "known_error": "These weren't themselves checked against measurements. In 356 oxide cells both constants were a median 2% above those of a method in VASP, whose static constant erred by about 25% against measured oxides. That one was 1.6 to 1.8 times too high for five of nine films with much La or Zr, and only 0.4 to 0.6 of the four highest measured constants, those of Nb₂O₅, SrTa₂O₆, LaLuO₃ and a bismuth borate.", "electronic_dielectric_constant": 3.69, "static_dielectric_constant": 12.4, "mean_born_charges_e": {"O": -2.11, "Si": 3.58, "Te": 3.97, "Zr": 4.96}}, "run_times": ["r²SCAN+rVV10 relaxation, perturbation theory with a field and Allen–Feldman sums in our DFT code (102 atoms): 829 s on 16 vCPUs (AMD EPYC)."]}